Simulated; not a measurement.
{"formula": "InNbO4", "space_group": "C2/m", "property": "band gap under pressure", "method": {"name": "r²SCAN, from cells of slightly less and more volume with the shape and atoms relaxed, at 0 K", "program": "dft", "known_error": "In our tests of r²SCAN on nine mostly stiff crystals without moments, the gap's dE/d ln V was on average 1.0 eV from the measured one and its dE/dP 7 meV per GPa, though a soft crystal's error per GPa can be many times that."}, "notes": ["The remaining notes are on the crystal's structure and ground state.", "In a wide-gap oxide of Ti, V, Nb, Ta, Mo or W, the gap in r²SCAN is typically 0 to 15% below the measured edge of absorption, by our tests."], "caution": "The crystal's structure or ground state is in some doubt; see the notes after the results.", "structure": {"cell": {"a": 13.252, "b": 3.89, "c": 6.967, "beta": 107.35}, "sites": [["In", "4i", 0.1942, 0, 0.2986], ["Nb", "4i", 0.0985, 0, 0.7177], ["O", "4i", 0.0502, 0, 0.3695], ["O", "4i", 0.1312, 0, 0.9877], ["O", "4i", 0.2468, 0, 0.6472], ["O", "4i", 0.3731, 0, 0.3051]], "relaxed_in": "r²SCAN", "starting_structure": "a calculated one from the Open Quantum Materials Database"}, "values": {"gap_slope_with_pressure_meV_per_GPa": 10.2, "gap_slope_with_log_volume_eV": -1.69, "least_direct_gap_slope_with_log_volume_eV": -3.25, "hydrostatic_bulk_modulus_GPa": 165}, "measured": ["Measured on InNbO4 (wolframite, P2/c): bulk modulus 179 GPa.", "Measured on InNbO4 (P2/c): bulk modulus 179 GPa (powder, synchrotron X-ray diffraction under pressure)."], "ground_state": {"method": "r²SCAN", "program": "dft", "energy_above_hull_meV_per_atom": 45, "band_gap_eV": 3.99, "magnetic_order": "none"}, "notes_on_the_results": {"notes": ["With 2% less and more volume (steps of 0.02 in ln V), and the shape and atoms relaxed, the pressure changes by +3.45 and −3.15 GPa, which is a bulk modulus of 165 GPa. Each 1% of volume changes a by 0.36%, b by 0.27% and c by 0.39%, and the angles too.", "The r²SCAN gap changes by +35 meV when squeezed and by −32 meV when stretched, so dE/d ln V is −1.69 eV and dE/dP is 10.2 meV per GPa.", "The least direct gap changes by +65 meV when squeezed and by −65 meV when stretched, so its dE/d ln V is −3.25 eV and its dE/dP is 19.7 meV per GPa.", "The remaining notes are on the crystal's structure and ground state.", "The crystal lies 45 meV per atom above another structure of this formula, a measured one (COD 1524100) in space group P2/c."]}, "run_times": {"this_property": ["r²SCAN relaxation in a fixed cell, 7 runs (12 atoms, 240 k-points): from 13 s (4 steps) to 23 s (6 steps) on 16 vCPUs (AMD EPYC), summing to 2.1 min.", "r²SCAN single point with band energies, 3 runs (12 atoms): from 12 s (60 k-points, bands at 64 k-points) to 17 s (72 k-points, bands at 66 k-points) on 4 vCPUs (AMD EPYC), summing to 45 s.", "Together these used 37 vCPU-minutes."]}}